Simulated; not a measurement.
{"formula": "Hf3TiZn8", "space_group": "P3m1", "property": "magnetic moments under pressure", "method": {"name": "r²SCAN, from cells of slightly less and more volume with the shape and atoms relaxed, at 0 K", "program": "dft", "known_error": "In our tests of r²SCAN on three strongly magnetic metals, the net moment's fall with pressure was within 12% of the measured one in two of them, but three times too small in YFe₂, and in 29 crystals whose d ln m/d ln V was 1 or more, another meta-GGA found no magnetic order in half, and typically differed by a factor of two in the rest."}, "notes": ["The values leave out spin–orbit coupling.", "The remaining notes are on the crystal's structure and ground state.", "r²SCAN can give a metal moments that are too large, or that the real one lacks, and can choose the wrong order."], "caution": "The crystal's structure or ground state is in some doubt; see the notes after the results.", "values": {"log_moment_slope_with_log_volume": 0.32, "hydrostatic_bulk_modulus_GPa": 121}, "structure": {"cell": {"a": 5.14, "c": 8.283}, "sites": [["Hf", "1a", 0, 0, 0], ["Hf", "1a", 0, 0, 0.3715], ["Hf", "1b", "1/3", "2/3", 0.5115], ["Ti", "1b", "1/3", "2/3", 0.8737], ["Zn", "1c", "2/3", "1/3", 0.4402], ["Zn", "1c", "2/3", "1/3", 0.9384], ["Zn", "3d", 0.4949, 0.5051, 0.1879], ["Zn", "3d", 0.8381, 0.1619, 0.6899]], "relaxed_in": "r²SCAN", "starting_structure": "a calculated one from the Alexandria database"}, "ground_state": {"method": "r²SCAN", "program": "dft", "energy_above_hull_meV_per_atom": 0, "magnetic_order": "antiferromagnetic", "kind_of_order_is_decided_in_this_method": false}, "notes_on_the_results": {"notes": ["With 2% less and more volume (steps of 0.02 in ln V), and the shape and atoms relaxed, in the same magnetic order, the pressure changes by +2.53 and −2.32 GPa, which is a bulk modulus of 121 GPa. Each 1% of volume changes a by 0.34% and c by 0.33%.", "The integral of the spin density's size, which is 0.38 μB per atom, changes by −0.65% when squeezed and by +0.65% when stretched, so d ln m/d ln V is 0.32.", "The remaining notes are on the crystal's structure and ground state.", "The magnetic order is undecided, since the lowest states are too close to rank with confidence."]}, "run_times": {"this_property": ["r²SCAN relaxation in a fixed cell, 5 runs (24 atoms, 300 k-points, spin-polarised): from 48 s (2 steps) to 2.0 min (3 steps) on 16 vCPUs, summing to 7.5 min."]}}